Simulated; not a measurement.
{"formula": "Ca3MgSe4", "space_group": "P4/mmm", "property": "Seebeck coefficient against doping and temperature", "of": {"carriers": "holes"}, "method": {"name": "Boltzmann equation at a constant relaxation time, on HSE06's bands with spin–orbit coupling, as our own script fitted them to its levels and r²SCAN's", "program": "The DFT code and BoltzTraP2 26.3.1", "known_error": "In our only tests with gaps over 1 eV in r²SCAN, on three oxides and TiCoSb, whose gaps reach 2.2 eV, it fell short of all 14 measured coefficients, typically by a third. Our checks add no k-points between the lines that a note describes, so a value can occasionally be off by several times what they show, above all where many bands cross near an edge, as in a supercell."}, "notes": ["Each mass is that of one parabolic band with as many holes and the same conductivity or Seebeck coefficient.", "The values without an axis are for grains of all orientations side by side.", "While one sign of carrier conducts, the coefficient depends on how the relaxation time changes with energy, and not on its length. The second set of values has scattering in proportion to the density of states, which in doped crystals missed measurements by more, nearly always falling short, and sometimes had the wrong sign.", "The highest power factor is sought among the dopings of 10¹⁷ to 10²¹ per cm³ that give the coefficient the carriers' own sign, and leave the Fermi level within 0.5 eV of the gap.", "Doping only moves the Fermi level in the static crystal's bands, which is crude at 10²¹ per cm³. Phonon drag and polarons are left out, and whether the crystal can be so doped or so heated isn't calculated.", "The remaining notes are on the crystal's structure and ground state.", "The gap in r²SCAN+rVV10 is typically 20 to 30% too narrow, by our tests."], "structure": {"cell": {"a": 4.118, "c": 11.569}, "sites": [["Ca", "1a", 0, 0, 0], ["Ca", "2h", 0.5, 0.5, 0.2546], ["Mg", "1b", 0, 0, 0.5], ["Se", "1c", 0.5, 0.5, 0], ["Se", "1d", 0.5, 0.5, 0.5], ["Se", "2g", 0, 0, 0.2596]], "relaxed_in": "r²SCAN+rVV10", "starting_structure": "a calculated one, made by putting other elements into a structure from the Materials Project or the Crystallography Open Database and relaxing it with the learned potential PET-OMat"}, "values": {"net_doping_per_cm3": [1e+18, 1e+19, 1e+20, 1e+21], "seebeck_coefficient_microvolt_per_K": {"300 K": [474, 283, 121, 24], "600 K": [576, 379, 192, 55], "900 K": [632, 434, 242, 90]}, "seebeck_coefficient_with_scattering_by_density_of_states_microvolt_per_K": {"300 K": [385, 201, 75, -1], "600 K": [502, 307, 132, 5], "900 K": [562, 364, 176, 22]}, "seebeck_coefficient_by_axis_microvolt_per_K": {"a": {"300 K": [466, 277, 121, 30], "600 K": [578, 381, 197, 65], "900 K": [640, 442, 251, 102]}, "c": {"300 K": [493, 298, 121, 2], "600 K": [572, 374, 180, 13], "900 K": [611, 413, 216, 38]}}, "conductivity_over_relaxation_time_1e18_per_ohm_m_s": {"300 K": [0.039, 0.39, 3.6, 22], "600 K": [0.034, 0.34, 3.2, 21], "900 K": [0.03, 0.29, 2.8, 20]}, "conductivity_over_relaxation_time_by_axis_1e18_per_ohm_m_s": {"a": {"300 K": [0.043, 0.42, 3.8, 26], "600 K": [0.037, 0.36, 3.5, 25], "900 K": [0.032, 0.32, 3.1, 24]}, "c": {"300 K": [0.032, 0.33, 3.3, 14], "600 K": [0.03, 0.3, 2.8, 13], "900 K": [0.024, 0.24, 2.3, 11]}}, "fermi_level_below_the_valence_band_top_eV": {"300 K": [-0.07, -0.01, 0.08, 0.32], "600 K": [-0.21, -0.09, 0.05, 0.3], "900 K": [-0.37, -0.19, 0.0, 0.28]}, "conductivity_mass_in_electron_masses": {"300 K": [0.71, 0.73, 0.78, 1.3], "600 K": [0.82, 0.82, 0.87, 1.3], "900 K": [0.95, 0.96, 1.0, 1.4]}, "seebeck_mass_in_electron_masses": {"300 K": [0.86, 0.89, 0.98, 0.81], "600 K": [0.95, 0.95, 0.97, 0.92], "900 K": [0.97, 0.97, 0.98, 1.1]}, "highest_power_factor_over_relaxation_time_1e10_W_per_m_K2_s": {"300 K": 5.3, "600 K": 12, "900 K": 19}, "doping_at_that_power_factor_per_cm3": {"300 K": 9e+19, "600 K": 2e+20, "900 K": 3e+20}, "seebeck_coefficient_at_that_power_factor_microvolt_per_K": {"300 K": 131, "600 K": 155, "900 K": 163}, "gap_of_these_bands_eV": 2.8}, "ground_state": {"method": "r²SCAN+rVV10", "program": "dft", "energy_above_hull_meV_per_atom": 34, "magnetic_order": "none"}, "notes_on_the_results": {"notes": ["The bands are r²SCAN's, corrected by a fit to HSE06's own levels at 49 k-points. Near the edges the fit misses a point that is left out of it by about 5 meV, on average.", "The bands have a gap of 2.80 eV, against a gap of 2.34 eV in r²SCAN with spin–orbit coupling.", "Within 0.3 eV of their top, the valence bands have maxima at Γ (one valley) and at Γ (one valley, 0.03 eV lower).", "The sums count the calculated bands' states within 1.2 eV of the band edges, with BoltzTraP2's limit on the Fermi function's argument (fd._FD_XMAX) set to 60. For the second set, our script finds the mean squared velocity at each energy in bins of 0.005 meV, on up to eight randomly shifted k-meshes.", "BoltzTraP2 interpolated the bands from 382 k-points that symmetry leaves distinct, and misses further points near the edges by about 1 meV. The crystal's lattice planes lie up to 11.6 Å apart, so each k-point near a band edge was put on a line of 16 across the zone, at right angles to those planes. As a check, the sums were repeated with lines of half as many, and with a Fourier series that is smoother from one line to the next, each time with other random shifts. That changes the given tables of Seebeck coefficients and conductivities by 1% or less, with a coefficient's size taken as at least 86 μV/K and at most 500."]}, "run_times": {"this_property": ["r²SCAN single point, 2 runs (8 atoms): 3 s (50 k-points) and 5 s (196 k-points) on 4 vCPUs.", "r²SCAN single point with band energies, 3 runs (8 atoms, 50 k-points): from 4 s (bands at 5 k-points) to 6 s (bands at 7 k-points) on 4 vCPUs, summing to 16 s.", "r²SCAN+SOC single point with band energies, 3 runs (8 atoms, 50 k-points): from 9 s (bands at 30 k-points) to 11 s (bands at 44 k-points) on 16 vCPUs (AMD EPYC), summing to 31 s.", "r²SCAN+SOC single point with band energies (8 atoms, 50 k-points, bands at 6 k-points): 14 s on 4 vCPUs (AMD EPYC).", "Gaussian-process model of a hybrid's correction to the bands, 3 runs: 2 s each on 4 vCPUs (AMD EPYC), summing to 6 s.", "HSE06+SOC single point with band energies, 2 runs (8 atoms, 16 k-points, light settings): 54 s (bands at 24 k-points) and 56 s (bands at 19 k-points) on 16 vCPUs (AMD EPYC).", "r²SCAN+SOC single point with band energies, 3 runs (8 atoms, 50 k-points): from 25 s (bands at 95 k-points) to 27 s (bands at 94 k-points) on 16 vCPUs (Intel Xeon), summing to 79 s.", "BoltzTraP2, band interpolation and Boltzmann transport, 3 runs (8 atoms, 11 bands): from 22 s (207 irreducible k-points) to 29 s (382 irreducible k-points) on 4 vCPUs (AMD EPYC), summing to 74 s.", "BoltzTraP2, band interpolation and search for valleys (8 atoms, 11 bands, 104 irreducible k-points): 3 s on 4 vCPUs (AMD EPYC).", "Together these used 67 vCPU-minutes."]}}